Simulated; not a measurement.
{"formula": "Hg4SiS6", "space_group": "Cc", "property": "band gap under pressure", "method": {"name": "r²SCAN, from cells of slightly less and more volume with the shape and atoms relaxed, at 0 K", "program": "dft", "known_error": "In our tests of r²SCAN on nine mostly stiff crystals without moments, the gap's dE/d ln V was on average 1.0 eV from the measured one and its dE/dP 7 meV per GPa, though a soft crystal's error per GPa can be many times that."}, "notes": ["The slopes leave out spin–orbit coupling, which can change them."], "caution": "Some of these results are doubtful; see the notes after them.", "structure": {"cell": {"a": 12.466, "b": 7.19, "c": 12.462, "beta": 109.94}, "sites": [["Hg", "4a", 0, 0.0579, 0], ["Hg", "4a", 0.1292, 0.3056, 0.3461], ["Hg", "4a", 0.313, 0.3789, 0.6941], ["Hg", "4a", 0.3334, 0.0953, 0.0076], ["Si", "4a", 0.0612, 0.2324, 0.755], ["S", "4a", 0.1082, 0.4722, 0.6783], ["S", "4a", 0.1323, 0.2696, 0.9353], ["S", "4a", 0.1323, 0.0069, 0.207], ["S", "4a", 0.3187, 0.2548, 0.5051], ["S", "4a", 0.3812, 0.2592, 0.2043], ["S", "4a", 0.4415, 0.2607, 0.8854]], "relaxed_in": "r²SCAN", "starting_structure": "a measured one from the Crystallography Open Database"}, "values": {"gap_slope_with_pressure_meV_per_GPa": 9.3, "gap_slope_with_log_volume_eV": -0.37, "least_direct_gap_slope_with_log_volume_eV": -0.56, "hydrostatic_bulk_modulus_GPa": 40.1}, "ground_state": {"method": "r²SCAN", "program": "dft", "energy_above_hull_meV_per_atom": 13, "band_gap_eV": 0.72, "band_gap_with_spin_orbit_eV": 0.7, "magnetic_order": "none"}, "notes_on_the_results": {"notes": ["With 2% less and more volume (steps of 0.02 in ln V), and the shape and atoms relaxed, the pressure changes by +0.84 and −0.76 GPa, which is a bulk modulus of 40.1 GPa. Each 1% of volume changes a by 0.35%, b by 0.30% and c by 0.40%, and the angles too.", "The r²SCAN gap changes by +6 meV when squeezed and by −9 meV when stretched, so dE/d ln V is −0.37 eV and dE/dP is 9.3 meV per GPa.", "The least direct gap changes by +9 meV when squeezed and by −14 meV when stretched, so its dE/d ln V is −0.56 eV and its dE/dP is 14.1 meV per GPa.", "A slope of under 1 eV in the volume is within the method's error, so even its sign is unsure.", "The remaining notes are on the crystal's structure and ground state.", "Without spin–orbit coupling, a narrow gap in r²SCAN of a compound of Sb, Te, Hg or Tl can be too wide as well as too narrow."]}, "run_times": {"this_property": ["r²SCAN relaxation in a fixed cell, 9 runs (22 atoms, 81 k-points): from 36 s (3 steps) to 65 s (6 steps) on 16 vCPUs (AMD EPYC), summing to 7.8 min.", "r²SCAN single point with band energies, 3 runs (22 atoms, 64 k-points, bands at 15 k-points): 18 to 22 s each on 16 vCPUs (AMD EPYC), summing to 59 s.", "Together these used 2.3 vCPU-hours."]}}